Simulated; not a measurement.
{"formula": "HgNpSnCl6", "space_group": "P312", "property": "electric field gradients and quadrupole couplings", "method": {"name": "r²SCAN+rVV10", "program": "dft", "known_error": "These runs use the DFT code's usual PAW data, as the ground state did."}, "notes": ["The gradients are for atoms at rest. Vzz is the tensor's principal value of largest size. A coupling is the size of eQVzz/h, for the isotope's tabulated quadrupole moment Q (Stone, IAEA, INDC(NDS)-0833, 2021).", "Spin–orbit coupling is left out, which can move the gradients at and beside Hg, Np and Sn. In our tests it moved some heavy elements' by next to nothing, and Bi's in Bi₂Se₃ by over half.", "We haven't compared a gradient at Hg with measurement, so the known error doesn't cover it.", "The gradients are those of the magnetic state, whose order, uneven filling of the orbitals or slight distortion can give a site a gradient or an asymmetry that the structure's symmetry forbids. Where it makes a site's atoms differ, the largest is given. An NQR line leaves out the hyperfine field of that order, which would split it.", "The remaining notes are on the crystal's structure and ground state.", "A partly filled 5f shell has several states in r²SCAN, and a calculation can end in one that is up to 0.1 eV per atom above the lowest, with another gap and another ranking of the magnetic orders.", "The ground state's moments on neptunium are the spins alone, without the orbital moments that spin–orbit coupling brings. The real moments on neptunium, and their order, may be quite different, or they may vanish.", "r²SCAN puts the filled 5f levels of neptunium too high and the empty ones too low, so the real gap may be much wider than r²SCAN's, as it was by 1.5 to 2 eV in our tests of three dioxides.", "r²SCAN+rVV10 can choose the wrong magnetic order, or give one to a crystal that really has none."], "caution": "Some of these results are doubtful; see the notes after them.", "structure": {"cell": {"a": 7.232, "c": 7.238}, "sites": [["Hg", "1a", 0, 0, 0], ["Np", "1d", "1/3", "2/3", 0.5], ["Sn", "1f", "2/3", "1/3", 0.5], ["Cl", "6l", 0.0214, 0.3848, 0.2942]], "relaxed_in": "r²SCAN+rVV10", "starting_structure": "a calculated one from the Alexandria database"}, "values": {"sites": {"Hg": {"Vzz_1e21_V_per_m2": -0.89, "asymmetry": 0.0, "Vzz_axis": "along c", "isotope": "201Hg", "quadrupole_coupling_size_MHz": 8.3, "highest_NQR_line_MHz": 4.15}, "Np": {"Vzz_1e21_V_per_m2": null}, "Sn": {"Vzz_1e21_V_per_m2": 1.24, "asymmetry": 0.0}, "Cl": {"Vzz_1e21_V_per_m2": -5.4, "asymmetry": 0.82, "isotope": "35Cl", "quadrupole_coupling_size_MHz": 10.7, "highest_NQR_line_MHz": 5.9}}}, "ground_state": {"method": "r²SCAN+rVV10", "program": "dft", "energy_above_hull_meV_per_atom": 173, "magnetic_order": "ferromagnetic", "kind_of_order_is_decided_in_this_method": false}, "notes_on_the_results": {"notes": ["In 10²¹ V/m², Vzz comes out as +5.52 (asymmetry 0.00) at Np. That isn't given as a value, since the f shell may be partly filled, and this calculation can't be relied on for which of its orbitals are filled.", "Where the asymmetry is near 1, Vzz's sign and axis say little.", "The remaining notes are on the crystal's structure and ground state.", "The crystal's relaxation moved far from the starting structure.", "The crystal's strongest bonds, judged by their lengths, formed layers before its relaxation, and now form a three-dimensional network.", "The magnetic order is undecided, since the lowest states are too close to rank with confidence. The spins lie 7.2 Å or more apart and hardly couple, so they would be paramagnetic at all but the lowest temperatures.", "The gap depends on the order: in r²SCAN+rVV10 and on the same k-points, another state, with opposed spins and no net moment, has a gap that is 0.09 eV wider."]}, "run_times": {"this_property": ["r²SCAN+rVV10 single point with electric field gradients (9 atoms, 150 k-points, spin-polarised): 75 s on 4 vCPUs (Intel Xeon)."]}}